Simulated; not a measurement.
{"formula": "Ag2HgSiS4", "space_group": "Pmn2_1", "property": "point defect", "of": {"defect": "Ag vacancy"}, "method": {"name": "r²SCAN supercell at one k-point, searched from several starting structures in PBEsol, corrected for its size, and set against HSE06's band edges", "program": "VASP 6.6.1, with our DFT code for the band edges and the permittivity, and pydefect 0.10.1 for the correction"}, "notes": ["Charges from +1 to −1 were calculated, in a supercell of 48 atoms whose images lie 9.7 Å apart. There, at one mean-value k-point, away from Γ, VASP relaxed eight defect structures with PBEsol, and then, with r²SCAN, the best at each charge that the defect held. A relaxation stops, often at its first step in the second functional, once it is predicted to gain under 4 meV more in the first or 8 meV in the second, and that gain is counted. One that runs out of steps may have up to 50 meV left. The size correction (after Kumagai and Oba) uses a static permittivity of 9.7 to 16.7 by axis.", "The remaining notes are on the crystal's structure and ground state.", "r²SCAN puts Cu's and Ag's filled d levels too high, so such a compound's gap is typically 0.6 to 1.1 eV too narrow, and can close."], "caution": "Some of these results are doubtful; see the notes after them.", "structure": {"cell": {"a": 7.665, "b": 7.04, "c": 6.636}, "sites": [["Ag", "4b", 0.2412, 0.1707, 0], ["Hg", "2a", 0, 0.3673, 0.4858], ["Si", "2a", 0, 0.6756, 0.9825], ["S", "2a", 0, 0.3913, 0.8726], ["S", "2a", 0, 0.6852, 0.3037], ["S", "4b", 0.2252, 0.827, 0.8778]], "relaxed_in": "r²SCAN", "starting_structure": "a guess, made by putting other elements into another crystal's structure, and relaxing or resizing it with learned potentials"}, "values": {"host_band_gap_eV": 1.65, "stable_charges": [1, 0, -1], "transition_levels": [{"charges": "+1/0", "above_valence_band_eV": 0.05, "below_conduction_band_eV": 1.61}, {"charges": "0/-1", "above_valence_band_eV": 0.07, "below_conduction_band_eV": 1.58, "kind": "shallow acceptor"}], "formation_energy_with_fermi_level_at_valence_band_top_eV": {"+1": 0.81, "0": 0.86, "-1": 0.93}, "formation_energy_with_fermi_level_in_mid_gap_eV": 0.1, "growth_for_these_energies": {"favours_the_defect": "most", "chemical_potentials_from_elements_at_0_K_eV": {"Ag": -0.32}, "in_equilibrium_with": ["elemental S", "solid HgS from the Materials Project", "solid SiS₂ from the Materials Project"]}, "opposite_growth": {"chemical_potentials_from_elements_at_0_K_eV": {"Ag": 0.0}, "in_equilibrium_with": ["elemental Ag"], "adds_to_formation_energy_eV": 0.32}}, "ground_state": {"method": "r²SCAN", "program": "our DFT code", "energy_above_hull_meV_per_atom": 0, "magnetic_order": "none"}, "notes_on_the_results": {"notes": ["Aligned by the mean electrostatic potential, HSE06's valence-band top lies 0.50 eV below r²SCAN's, and its conduction-band bottom 0.23 eV above r²SCAN's, whose gap is 0.93 eV with the supercell's settings. These values leave out spin–orbit coupling, which hardly changes the ground state's gap. Unless it is said below, a deep level stays put while those edges move, so its depth changes by that edge's shift.", "The level (0/−1) is shallow: no deeper state of its hole was found by a search that began in PBEsol, and a hydrogen-like model with a calculated band mass of 0.89 free-electron masses binds it by roughly 0.074 eV.", "At a charge of −1, its 4 nearest S (at first 2.52 to 2.58 Å away) move about 0.15 Å inwards. At a charge of +1, one Ag atom nearby moves 1.2 Å, and then has 3 S at 2.47 to 2.83 Å and 1 Ag at 2.96 Å, while one other Ag atom moves 0.7 Å away from the site, and two S have formed a bond of 2.10 Å.", "With the Fermi level less than 0.72 eV below the conduction-band bottom its energy is below zero, so it would form until it had pushed the Fermi level back.", "The level (+1/0) lies so near the valence-band top that the charge +1 may not be stable. Only the nearest neighbours are listed, so longer bonds may be left out."], "on_the_method": {"known_error": "This sort of defect wasn't checked systematically, but donors' levels deeper than 0.1 eV were 0.4 eV from measured ones on average, and anion vacancies' 0.6 eV; formation energies were 0.5 eV off for Schottky and Frenkel pairs, nearly all in halides, and a like calculation of neutral oxygen vacancies was 0.8 eV off."}}, "run_times": {"this_property": ["Our DFT code, r²SCAN single point (16 atoms, 36 k-points): 14 s on 4 vCPUs (AMD EPYC).", "Our DFT code, HSE06 single point (16 atoms, 54 k-points): 2.8 min on 16 vCPUs (AMD EPYC).", "Our DFT code, r²SCAN single point with band energies (16 atoms, 54 k-points, bands at 4 k-points): 20 s on 4 vCPUs (AMD EPYC).", "Our DFT code, r²SCAN DFPT Γ-point phonons, permittivity and Born charges with their ground state (16 atoms, 72 k-points, 294-point k-mesh for the density and further k-points of its own for the field's response): 4.0 min on 16 vCPUs (AMD EPYC).", "Our DFT code, r²SCAN DFPT Γ-point phonons with their ground state (16 atoms, 250 k-points): 3.8 min on 16 vCPUs (AMD EPYC).", "pydefect, finite-size charge corrections, 8 runs: 2 to 3 s each on 4 vCPUs (AMD EPYC), summing to 18 s.", "Its runs, timed or not, include those on the perfect crystal, and any on an element, but not those behind its hull of competing phases."]}}